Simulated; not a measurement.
{"formula": "UNpGa", "space_group": "P-1", "property": "Bader charges", "method": {"name": "r²SCAN, with Bader's analysis of the density", "program": "our DFT code", "known_error": "In our tests on over 100 crystals, our DFT code's and VASP's mean charges of an element differed by 0.01 e in the median, and by about 0.3 e at most, in perchlorates, where our DFT code's match a calculation with all the electrons."}, "notes": ["A Bader charge is not an oxidation state: in a salt it's usually smaller, and in an alloy it also counts how the atoms share the space.", "Our own script averages the atoms' charges, and gives any maximum of the density on a bond between two like atoms of a non-metal or metalloid to those atoms.", "Electrons between the atoms, as in an electride, count as an atom's unless the density has a maximum there.", "The values leave out spin–orbit coupling.", "The remaining notes are on the crystal's structure and ground state.", "A partly filled 5f shell has several states in r²SCAN, and a calculation can end in one that is up to 0.1 eV per atom above the lowest, with another gap and another ranking of the magnetic orders. In our tests, r²SCAN's volumes for metals with moments on uranium, plutonium or americium ran from 6% too small to 15% too large. An order of the 5f electrons can distort a crystal far more here than it really does: in our tests it strained a cubic one by 3.5%.", "The ground state's moments on neptunium are the spins alone, without the orbital moments that spin–orbit coupling brings. The real moments on neptunium, and their order, may be quite different, and in many such metals they vanish.", "DFT can miss strong correlation in the 5f bands of uranium and neptunium, so the real states at the Fermi level may be quite different.", "r²SCAN can give a metal moments that are too large, or that the real one lacks, and can choose the wrong order."], "structure": {"cell": {"a": 3.708, "b": 4.875, "c": 6.851, "alpha": 86.72, "beta": 74.41, "gamma": 88.99}, "sites": [["U", "2i", 0.1046, 0.2253, 0.2957], ["Np", "2i", 0.2676, 0.7529, 0.963], ["Ga", "2i", 0.4149, 0.2763, 0.6689]], "relaxed_in": "r²SCAN", "starting_structure": "a guess, made by putting other elements into another crystal's structure, and relaxing or resizing it with learned potentials"}, "values": {"mean_charges_e": {"U": 0.55, "Np": 0.12, "Ga": -0.67}, "mean_basin_volumes_Å3": {"U": 21.0, "Np": 19.7, "Ga": 18.9}}, "ground_state": {"method": "r²SCAN", "program": "our DFT code", "energy_above_hull_meV_per_atom": 89, "magnetic_order": "antiferromagnetic"}, "notes_on_the_results": {"notes": ["The remaining notes are on the crystal's structure and ground state.", "The crystal's relaxation began in space group Cmcm with 6 atoms in the primitive cell, and didn't keep that symmetry."]}, "run_times": {"this_property": ["Our DFT code, r²SCAN single point with Bader charges (12 atoms, 480 k-points, spin-polarised): 3.8 min on 16 vCPUs (AMD EPYC)."]}}